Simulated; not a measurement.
{"series": "Ions by the loss of CO from M(CO)4(PH3), in the gas", "what_changes": "the central atom, M", "about": "These values are gathered from the members' own records, and the series may have further members that aren't given here. A pair of members is compared in the methods that have both. The methods disagree on it if two put it in opposite orders, each by more than any stated margin, and it's otherwise too close to tell if one is within that margin. Signs are counted likewise. A percentage is null where the mean size is within the margin. Agreement between methods doesn't show that they're right.", "quantities": [{"quantity": "the threshold at 0 K of dissociative ionisation, in eV", "methods_and_checks": ["A threshold is the least energy that an electron has to bring for the parts at rest, with no barrier or resonance calculated, and a negative one means that the step gives out energy. Single points in PySCF, in a triple-zeta basis with diffuse functions (quadruple zeta for CCSD(T)), on ωB97X-D3(BJ) structures, with a shared spin–orbit shift and, unless the value is vertical, zero-point energy. A member may never have been made. Each ion has the lowest form that any start reached. Other isomers weren't searched for, and may lie lower. The check that follows covers only the members that are marked as within it. On 16 measured thresholds of dissociative ionisation (of halomethanes, three hydrides and three carbonyls), ωB97M-V is off by a mean of 0.25 eV (2.1%), which passes the limit of 3% that was set beforehand, as do its trends."], "members": [{"member": "e⁻ + Cr(CO)4(PH3) → Cr(CO)3(PH3)⁺ + CO + 2 e⁻", "note": "The methods disagree on the spin of Cr(CO)3(PH3)⁺: the quartet is lower in r²SCAN-D4, by up to 0.08 eV. The relaxed Cr(CO)3(PH3)⁺ is taken as the sextet in every method. ωB97M-V lies 0.81 eV outside the other functionals' range for this value, so the main value is unsure. In smaller compounds of transition metals where it did so, CCSD(T) usually lay towards the others.", "ωB97M-V": 7.2, "PBE0-D3(BJ)": 8.01, "r²SCAN-D4": 8.85, "B2GP-PLYP-D3(BJ)": 9.21}, {"member": "e⁻ + Mo(CO)4(PH3) → Mo(CO)3(PH3)⁺ + CO + 2 e⁻", "note": "ωB97M-V lies 0.54 eV outside the other functionals' range for this value, so the main value is unsure. In smaller compounds of transition metals where it did so, CCSD(T) usually lay towards the others.", "ωB97M-V": 8.74, "PBE0-D3(BJ)": 9.28, "r²SCAN-D4": 9.45, "B2GP-PLYP-D3(BJ)": 9.43}, {"member": "e⁻ + W(CO)4(PH3) → W(CO)3(PH3)⁺ + CO + 2 e⁻", "note": "ωB97M-V lies 0.55 eV outside the other functionals' range for this value, so the main value is unsure. In smaller compounds of transition metals where it did so, CCSD(T) usually lay towards the others.", "ωB97M-V": 9.08, "PBE0-D3(BJ)": 9.63, "r²SCAN-D4": 9.81, "B2GP-PLYP-D3(BJ)": 9.7}, {"member": "e⁻ + Fe(CO)4(PH3) → Fe(CO)3(PH3)⁺ + CO + 2 e⁻", "note": "The methods disagree on the spin of Fe(CO)3(PH3)⁺: the quartet is lower in ωB97M-V, by up to 0.10 eV. The relaxed Fe(CO)3(PH3)⁺ is taken as the doublet in every method. ωB97M-V lies 0.49 eV outside the other functionals' range for this value, so the main value is unsure. In smaller compounds of transition metals where it did so, CCSD(T) usually lay towards the others. Its own record has more doubts.", "ωB97M-V": 7.78, "PBE0-D3(BJ)": 8.27, "r²SCAN-D4": 8.97, "B2GP-PLYP-D3(BJ)": 10.33}, {"member": "e⁻ + Ru(CO)4(PH3) → Ru(CO)3(PH3)⁺ + CO + 2 e⁻", "note": "ωB97M-V lies 0.43 eV outside the other functionals' range for this value, so the main value is unsure. In smaller compounds of transition metals where it did so, CCSD(T) usually lay towards the others.", "ωB97M-V": 7.97, "PBE0-D3(BJ)": 8.4, "r²SCAN-D4": 8.67, "B2GP-PLYP-D3(BJ)": 8.73}], "agreement": {"margin": 0.05, "all methods": {"on_each_member's_sign": {"agree": 5, "disagree": 0}, "on_each_pair's_order": {"agree": 6, "disagree": 4}}, "PBE0-D3(BJ) against ωB97M-V": {"on_each_member's_sign": {"agree": 5, "disagree": 0}, "on_each_pair's_order": {"agree": 10, "disagree": 0}, "mean_difference": 0.564, "mean_absolute_difference_as_percent_of_the_mean_size": 6.9, "mean_absolute_difference_in_changes_between_members_as_percent_of_their_mean_size": 17.4}, "r²SCAN-D4 against ωB97M-V": {"on_each_member's_sign": {"agree": 5, "disagree": 0}, "on_each_pair's_order": {"agree": 8, "disagree": 2}, "mean_difference": 0.996, "mean_absolute_difference_as_percent_of_the_mean_size": 12.2, "mean_absolute_difference_in_changes_between_members_as_percent_of_their_mean_size": 50.4}, "B2GP-PLYP-D3(BJ) against ωB97M-V": {"on_each_member's_sign": {"agree": 5, "disagree": 0}, "on_each_pair's_order": {"agree": 6, "disagree": 4}, "mean_difference": 1.33, "mean_absolute_difference_as_percent_of_the_mean_size": 16.3, "mean_absolute_difference_in_changes_between_members_as_percent_of_their_mean_size": 109.7}}}, {"quantity": "the threshold at 0 K of dissociative attachment, with the electron on what remains, in eV", "methods_and_checks": ["A threshold is the least energy that an electron has to bring for the parts at rest, with no barrier or resonance calculated, and a negative one means that the step gives out energy. Single points in PySCF, in a triple-zeta basis with diffuse functions (quadruple zeta for CCSD(T)), on ωB97X-D3(BJ) structures, with a shared spin–orbit shift and, unless the value is vertical, zero-point energy. A member may never have been made. Each ion has the lowest form that any start reached. Other isomers weren't searched for, and may lie lower. Thresholds of attachment aren't checked against measurements."], "members": [{"member": "e⁻ + Cr(CO)4(PH3) → Cr(CO)3(PH3)⁻ + CO", "note": "The double hybrid lies 0.72 eV outside the other functionals' range for this value. Either side may be wrong, as where one determinant describes a species badly. In the reference determinant of B2GP-PLYP-D3(BJ), Cr(CO)3(PH3)⁻ is a mixture of spins (⟨S²⟩ is 1.28, against 0.75 for a pure doublet), which makes B2GP-PLYP-D3(BJ) less sure.", "ωB97M-V": 0.51, "PBE0-D3(BJ)": 0.51, "r²SCAN-D4": 0.42, "B2GP-PLYP-D3(BJ)": 1.23}, {"member": "e⁻ + Mo(CO)4(PH3) → Mo(CO)3(PH3)⁻ + CO", "ωB97M-V": 0.47, "PBE0-D3(BJ)": 0.51, "r²SCAN-D4": 0.43, "B2GP-PLYP-D3(BJ)": 0.46}, {"member": "e⁻ + W(CO)4(PH3) → W(CO)3(PH3)⁻ + CO", "ωB97M-V": 0.44, "PBE0-D3(BJ)": 0.52, "r²SCAN-D4": 0.48, "B2GP-PLYP-D3(BJ)": 0.5}, {"member": "e⁻ + Fe(CO)4(PH3) → Fe(CO)3(PH3)⁻ + CO", "note": "In the reference determinant of B2GP-PLYP-D3(BJ), Fe(CO)3(PH3)⁻ is a mixture of spins (⟨S²⟩ is 1.06, against 0.75 for a pure doublet), which makes B2GP-PLYP-D3(BJ) less sure.", "ωB97M-V": -0.08, "PBE0-D3(BJ)": -0.03, "r²SCAN-D4": -0.07, "B2GP-PLYP-D3(BJ)": 0.23}, {"member": "e⁻ + Ru(CO)4(PH3) → Ru(CO)3(PH3)⁻ + CO", "ωB97M-V": -0.01, "PBE0-D3(BJ)": 0.02, "r²SCAN-D4": -0.1, "B2GP-PLYP-D3(BJ)": -0.07}], "agreement": {"margin": 0.05, "all methods": {"on_each_member's_sign": {"agree": 3, "disagree": 1, "too_close_to_tell": 1}, "on_each_pair's_order": {"agree": 6, "disagree": 2, "too_close_to_tell": 2}}, "PBE0-D3(BJ) against ωB97M-V": {"on_each_member's_sign": {"agree": 3, "disagree": 0, "too_close_to_tell": 2}, "on_each_pair's_order": {"agree": 6, "disagree": 0, "too_close_to_tell": 4}, "mean_difference": 0.04, "mean_absolute_difference_as_percent_of_the_mean_size": 13.2, "mean_absolute_difference_in_changes_between_members_as_percent_of_their_mean_size": 10.8}, "r²SCAN-D4 against ωB97M-V": {"on_each_member's_sign": {"agree": 4, "disagree": 0, "too_close_to_tell": 1}, "on_each_pair's_order": {"agree": 6, "disagree": 1, "too_close_to_tell": 3}, "mean_difference": -0.034, "mean_absolute_difference_as_percent_of_the_mean_size": 17.9, "mean_absolute_difference_in_changes_between_members_as_percent_of_their_mean_size": 21.7}, "B2GP-PLYP-D3(BJ) against ωB97M-V": {"on_each_member's_sign": {"agree": 3, "disagree": 1, "too_close_to_tell": 1}, "on_each_pair's_order": {"agree": 7, "disagree": 1, "too_close_to_tell": 2}, "mean_difference": 0.204, "mean_absolute_difference_as_percent_of_the_mean_size": 76.8, "mean_absolute_difference_in_changes_between_members_as_percent_of_their_mean_size": 113.3}}}]}